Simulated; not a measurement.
{"formula": "BiAlRuO6", "space_group": "P4_2nm", "property": "relaxed structure and formation energy", "method": {"name": "r²SCAN", "program": "dft", "known_error": "On oxides and halides in our tests, it missed measured formation enthalpies by 0.07 eV per atom and volumes by 1% on average. Its competing phases and elements may have used any of our builds. Put on one zero, their energies agreed within 0.13 meV per atom in nine of ten, but about one magnetic run in fifty ended in another state."}, "notes": ["A learned potential took the relaxation's first steps, and DFT finished it. No distortion of lower symmetry was looked for, except any that an order of spins or orbitals brings, so the crystal may be unstable against one.", "The values with spin–orbit coupling rest on a further run, with no atom moved and the spins started along c. All the others leave it out. In our tests on four compounds of Pb, formation energies lay 0.12 eV per atom below measured enthalpies on average without the coupling, and 0.03 below with it.", "The hull is built from a list of measured and predicted phases of these elements, in the same method. Most of those were relaxed by a learned potential and then loosely by DFT, which in a few left the potential's cell as it was.", "In our tests the cohesive energies of 22 transition metals missed by 0.4 eV per atom on average, and a compound carries its elements' errors in proportion.", "Without spin–orbit coupling, which lowers free atoms of Tl, Pb, Bi and Po, the cohesive energy is too high.", "A label such as O1 counts that element's sites, in the structure's order.", "Our list of phases has no other structure of this formula, so none was compared.", "Its gap is called direct or indirect in the zone of the magnetic cell, which is twice as large as the crystal's primitive cell and folds its bands.", "The magnetic orders were compared without spin–orbit coupling, which is strong on Ru, and can change which is lowest.", "r²SCAN can choose the wrong magnetic order, or give one to a crystal that really has none."], "caution": "Some of these results are doubtful; see the notes after them.", "values": {"formation_energy_eV_per_atom": -1.663, "energy_above_hull_meV_per_atom": 53, "cohesive_energy_eV_per_atom": 4.91, "band_gap_eV": 0.52, "gap_is_direct": true, "least_direct_gap_eV": 0.52, "density_g_per_cm3": 7.19, "volume_Å3_per_atom": 11.12, "magnetic_order": "antiferromagnetic", "kind_of_order_is_decided_in_this_method": true, "net_moment_μB_per_formula_unit": 0.0, "formation_energy_with_spin_orbit_eV_per_atom": -1.61, "band_gap_with_spin_orbit_eV": 0.53, "dimensions_of_bonding": 3, "is_polar": true, "nearest_neighbours_Å": {"Al–O": 1.9, "Ru–O": 1.96, "Bi–O": 2.11}, "neighbours": {"Bi": "6 O (2 at 2.11, 2 at 2.13 and 2 at 2.14 Å) [BiO₆ octahedron, angles 76 to 104°]", "Al": "6 O (2 at 1.90, 2 at 1.93 and 2 at 1.95 Å) [AlO₆ octahedron, angles 75 to 100°]", "Ru": "6 O (2 at 1.96, 2 at 1.97 and 2 at 1.99 Å) [RuO₆ octahedron, angles 71 to 102°]", "O1": "1 Al at 1.90 Å, 1 Ru at 1.99 Å and 1 Bi at 2.11 Å", "O2": "1 Al at 1.93 Å, 1 Ru at 1.97 Å and 1 Bi at 2.13 Å", "O3": "1 Al at 1.95 Å, 1 Ru at 1.96 Å and 1 Bi at 2.14 Å"}, "shortest_distances_of_other_pairs_Å": {"Bi–Al": 3.1, "Bi–Ru": 3.12, "Al–Ru": 3.12}, "lowest_mixture_of_other_formulas": [{"formula": "BiRuO4", "space_group": "P2_1/c", "share_of_atoms": 0.667, "formation_energy_eV_per_atom": -1.193, "structure_is_from": "Alexandria"}, {"formula": "Al2O3", "space_group": "R-3c", "share_of_atoms": 0.278, "formation_energy_eV_per_atom": -3.308, "structure_is_from": "the Materials Project"}, {"formula": "O2", "space_group": "C2/m", "share_of_atoms": 0.056, "formation_energy_eV_per_atom": -0.028, "structure_is_from": "the Materials Project"}], "energy_above_that_mixture_meV_per_atom": 53}, "structure": {"cell": {"a": 4.628, "c": 9.343}, "sites": [["Bi", "2a", 0, 0, 0], ["Al", "2a", 0, 0, 0.3321], ["Ru", "2a", 0, 0, 0.6661], ["O", "4c", 0.177, 0.177, 0.4933], ["O", "4c", 0.1995, 0.1995, 0.1801], ["O", "4c", 0.2031, 0.2031, 0.82]], "relaxed_in": "r²SCAN", "before_relaxation": {"source": "a calculated one from the Alexandria database", "space_group": "P4_2nm", "cell": {"a": 4.721, "c": 9.455}, "sites": [["Bi", "2a", 0, 0, 0], ["Al", "2a", 0, 0, 0.3312], ["Ru", "2a", 0, 0, 0.6656], ["O", "4c", 0.1732, 0.1732, 0.4928], ["O", "4c", 0.2012, 0.2012, 0.1821], ["O", "4c", 0.2039, 0.2039, 0.8142]]}}, "notes_on_the_results": {"notes": ["Through its 6 O, Bi shares edges with 1 Al and 1 Ru, and corners with 4 Al and 4 Ru. Through its 6 O, Al shares edges with 1 Bi and 1 Ru, and corners with 4 Bi and 4 Ru. Through its 6 O, Ru shares edges with 1 Bi and 1 Al, and corners with 4 Bi and 4 Al.", "The formation energy is relative to rhombohedral Bi, fcc Al, hcp Ru and O₂ molecules.", "Spin–orbit coupling changes the gap by at most a third, and on average narrows the direct gaps by under a third of the least one, so the bands are taken not to be inverted by it. Its band edges weren't searched for again with spin–orbit coupling, so its gap with that may be too wide.", "Without a U, the gap in r²SCAN of a compound with moments on an open d shell can be several times too narrow."]}, "run_times": {"relaxation_and_ground_state": ["The learned potential PET-MAD, first guess at the structure, which DFT may not use (18 atoms): 14 s on 4 vCPUs (AMD EPYC).", "r²SCAN single point, 9 runs (18 atoms): from 11 s (100 k-points, light settings) to 35 s (200 k-points, spin-polarised) on 4 vCPUs (AMD EPYC), summing to 3.3 min.", "r²SCAN single point, 8 runs (spin-polarised): from 11 s (36 atoms, 75 k-points, light settings) to 46 s (36 atoms, 100 k-points) on 16 vCPUs, summing to 2.6 min.", "r²SCAN relaxation, 2 runs (spin-polarised): 21 s (18 atoms, 192 k-points, 7 steps) and 46 s (36 atoms, 75 k-points, 5 steps) on 16 vCPUs (AMD EPYC).", "r²SCAN single point with band energies, 3 runs (36 atoms, spin-polarised): from 18 s (32 k-points, bands at 10 k-points) to 44 s (100 k-points, bands at 35 k-points) on 16 vCPUs (AMD EPYC), summing to 84 s.", "r²SCAN+SOC single point with band energies (36 atoms, 32 k-points, bands at 10 k-points): 36 s on 16 vCPUs (AMD EPYC).", "Together these used 1.8 vCPU-hours."]}}